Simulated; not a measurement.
{"formula": "SrGa2Si2O8", "space_group": "C2/c", "property": "point defect", "of": {"defect": "F on O's site", "site": ["O", "8f", 0.1356, 0.4568, 0.392]}, "method": {"name": "r²SCAN supercell at one k-point, searched from several starting structures in PBEsol, corrected for its size, and set against HSE06's band edges", "program": "VASP 6.6.1, with our DFT code for the band edges and the permittivity, and pydefect 0.10.1 for the correction"}, "notes": ["The remaining notes are on the crystal's structure and ground state.", "A real form can lie above another if it is made at high pressure or temperature. DFT can also misrank two forms, as r²SCAN puts rutile above anatase, and hcp Co above bcc.", "The gap in r²SCAN is typically 20 to 30% too narrow, by our tests."], "caution": "Some of these results are doubtful; see the notes after them.", "values": {"host_band_gap_eV": 5.86, "stable_charges": [1, -1], "transition_levels": [{"charges": "+1/-1", "above_valence_band_eV": 4.46, "below_conduction_band_eV": 1.4}], "formation_energy_with_fermi_level_at_valence_band_top_eV": {"+1": -2.22, "0": 2.52, "-1": 6.71}, "formation_energy_with_fermi_level_in_mid_gap_eV": 0.71, "growth_for_these_energies": {"favours_the_defect": "most", "chemical_potentials_from_elements_at_0_K_eV": {"F": -4.35, "O": -3.36}, "in_equilibrium_with": ["solid SiO₂ from the Materials Project", "solid SrF₂ from the Materials Project", "solid GaO from our own calculations"]}, "capture_of_a_carrier": {"charge_before": -1, "captures": "hole", "zero_phonon_line_eV": 4.19, "relaxation_energy_eV": 2.35, "mean_phonon_energy_meV": 51, "huang_rhys_factor": null, "classical_barrier_to_nonradiative_capture_eV": 0.36, "emission_peak_if_radiative_eV": 1.84, "emission_width_at_300_K_eV": 0.94}}, "structure": {"cell": {"a": 13.253, "b": 13.169, "c": 8.504, "beta": 99.93}, "sites": [["Sr", "8f", 0.1842, 0.2463, 0.1993], ["Ga", "8f", 0.0799, 0.3735, 0.5242], ["Ga", "8f", 0.1301, 0.0713, 0.8804], ["Si", "8f", 0.0792, 0.1396, 0.508], ["Si", "8f", 0.1444, 0.4215, 0.9021], ["O", "8f", 0.0439, 0.1339, 0.9973], ["O", "8f", 0.059, 0.3743, 0.9977], ["O", "8f", 0.1076, 0.2503, 0.4405], ["O", "8f", 0.1189, 0.0647, 0.3795], ["O", "8f", 0.1356, 0.4568, 0.392], ["O", "8f", 0.1414, 0.1267, 0.6884], ["O", "8f", 0.1474, 0.3712, 0.729], ["O", "8f", 0.2503, 0.3751, 0.0061]], "relaxed_in": "r²SCAN", "starting_structure": "a measured one from the Crystallography Open Database"}, "ground_state": {"method": "r²SCAN", "program": "our DFT code", "energy_above_hull_meV_per_atom": 19, "magnetic_order": "none"}, "notes_on_the_results": {"notes": ["Charges from +1 to −1 were calculated, in a supercell of 104 atoms whose images lie 11.8 Å apart. There, at one mean-value k-point, away from Γ, VASP relaxed 14 defect structures with PBEsol, and then, with r²SCAN, the best at each charge that the defect held. A relaxation stops, often at its first step in the second functional, once it is predicted to gain under 4 meV more in the first or 8 meV in the second, and that gain is counted. One that runs out of steps may have up to 50 meV left. The size correction (after Kumagai and Oba) uses a static permittivity of 5.7 to 10.9 by axis. Of three sites it is on the one that is lowest at a charge of +1, by 0.07 and 0.23 eV in PBEsol. Its other charges were started only there, and on another site its levels may differ. Of the eight sites that O has, only three were calculated.", "Aligned by the mean electrostatic potential, HSE06's valence-band top lies 0.83 eV below r²SCAN's, and its conduction-band bottom 0.37 eV above r²SCAN's, whose gap is 4.66 eV with the supercell's settings. Unless it is said below, a deep level stays put while those edges move, so its depth changes by that edge's shift.", "The level (+1/−1) takes more than one electron at once (negative U), and there the charge 0 lies 0.28 eV higher.", "At a charge of +1, it has 1 Si at 1.68 Å and 1 Ga at 2.01 Å, where O had 1 Si at 1.61 Å and 1 Ga at 1.82 Å. At a charge of −1, it has 1 Si at 1.76 Å, where O had 1 Si at 1.61 Å and 1 Ga at 1.82 Å (of which 1 Ga is now 2.84 Å away), and lies 1.4 Å off the site.", "At a charge of −1 the defect can capture a hole from the valence-band top, which frees 4.19 eV. The atoms then move, by 11.8 amu^½ Å in mass-weighted distance, and give 2.35 eV to phonons, so the emission peaks at 1.84 eV. Of that relaxation, 0.42 eV is the correction for the cell's size, mostly for the ions' polarisation beyond it. The motion and its forces are only those within the cell. By the forces that set off that motion, the phonons' mean energy is 51 meV, and so the Huang–Rhys factor is 46. That makes the band 0.81 eV wide at half its height in the cold, and 0.94 eV at 300 K. The two states' parabolas cross 0.36 eV up, which is the classical barrier to capture without light. Any error in HSE06's gap passes into these energies. This capture is at the level (0/−1), 4.19 eV above the valence-band top and 1.68 eV below the conduction-band bottom. That isn't among the levels above, since the state at a charge of 0 misses being stable by 0.28 eV where it comes nearest. In that state, with one unpaired electron and 58% of the atoms' spin on one Ga, it has 1 Si at 1.62 Å, where O had 1 Si at 1.61 Å and 1 Ga at 1.82 Å (of which 1 Ga is now 2.61 Å away), and lies 0.7 Å off the site. Stiff modes rule the phonons' mean energy, and far softer ones the atoms' motion, so that Huang–Rhys factor can't be trusted. The hole is taken from its band's edge, though by this method it first traps itself in this crystal, by 1.06 eV, which would lower the zero-phonon line by as much. In our tests in GaN, this method's emission peaks were 0.15 to 0.9 eV too low.", "At a charge of −1 at least one starting structure didn't settle, or rearranged the whole cell, and is left out.", "F₂ and O₂ are taken as no richer than at 1000 K and 1 bar, and all else is at 0 K. With the Fermi level less than 2.22 eV above the valence-band top its energy is below zero, so it would form until it had pushed the Fermi level back.", "Only the nearest neighbours are listed, so longer bonds may be left out. HSE06 often makes so wide a gap too narrow, by a few tenths of an eV or, in the widest, by over 2 eV, so levels may lie further from one edge or both than is given, and one just inside the true gap may be missed. The edges' error also passes into the formation energies of charged states, and of those with a shallow or localised carrier.", "The remaining notes are on the crystal's structure and ground state.", "The crystal lies 19 meV per atom above another structure of this formula, one from the Materials Project in space group P2_1/c."], "on_the_method": {"known_error": "Twenty donors' levels were 0.15 eV from measured ones on average, but the seven deeper than 0.1 eV were 0.4 off and the worst 1.4; formation energies were 0.5 eV off for Schottky and Frenkel pairs, nearly all in halides, and a like calculation of neutral oxygen vacancies was 0.8 eV off."}}, "run_times": {"this_property": ["Our DFT code, r²SCAN single point (52 atoms, 18 k-points): 10 s on 16 vCPUs (AMD EPYC).", "Our DFT code, HSE06 single point (52 atoms, 8 k-points): 2.1 min on 32 vCPUs (AMD EPYC).", "Our DFT code, r²SCAN single point with band energies (52 atoms, 36 k-points, bands at 4 k-points): 16 s on 16 vCPUs (AMD EPYC).", "Our DFT code, r²SCAN DFPT Γ-point phonons, permittivity and Born charges with their ground state (52 atoms, 18 k-points, further k-points of its own for the field's response): 3.8 min on 16 vCPUs (AMD EPYC).", "pydefect, finite-size charge corrections, 14 runs: 2 to 4 s each on 4 vCPUs (AMD EPYC), summing to 43 s.", "Its runs, timed or not, include those on the perfect crystal, and any on an element, but not those behind its hull of competing phases."]}}